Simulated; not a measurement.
{"formula": "Yb2Te4O11", "space_group": "C2/c", "property": "Bader charges", "method": {"name": "r²SCAN, with Bader's analysis of the density", "program": "our DFT code", "known_error": "In our tests on over 100 crystals, our DFT code's and VASP's mean charges of an element differed by 0.01 e in the median, and by about 0.3 e at most, in perchlorates, where our DFT code's match a calculation with all the electrons."}, "notes": ["A Bader charge is not an oxidation state: in a salt it's usually smaller, and in an alloy it also counts how the atoms share the space.", "Our own script averages the atoms' charges, and gives any maximum of the density on a bond between two like atoms of a non-metal or metalloid to those atoms.", "The values leave out spin–orbit coupling.", "The remaining notes are on the crystal's structure and ground state.", "r²SCAN binds trivalent Yb too weakly, by about 0.6 eV for each Yb atom beyond its usual error, and divalent YbCl₂ by 0.4, in our tests against measurement. It also puts Yb's filled 4f levels too high, which narrows the gap of a compound of divalent Yb or closes it.", "Beside the open 4f shell of trivalent Ce, Eu or Yb, the gap in r²SCAN usually opens at the 4f levels, and was 4 to 8 times too narrow in our tests on five oxides.", "r²SCAN can choose the wrong magnetic order, or give one to a crystal that really has none."], "caution": "The crystal's structure or ground state is in some doubt; see the notes after the results.", "structure": {"cell": {"a": 12.311, "b": 5.088, "c": 16.045, "beta": 105.78}, "sites": [["Yb", "8f", 0.1193, 0.2483, 0.0364], ["Te", "8f", 0.1213, 0.2191, 0.6977], ["Te", "8f", 0.1285, 0.2202, 0.3753], ["O", "4e", 0, 0.6491, 0.25], ["O", "8f", 0.0226, 0.0781, 0.5944], ["O", "8f", 0.0695, 0.3958, 0.4556], ["O", "8f", 0.1478, 0.4434, 0.1661], ["O", "8f", 0.2086, 0.0447, 0.9485], ["O", "8f", 0.2455, 0.0614, 0.6255]], "relaxed_in": "r²SCAN", "starting_structure": "a measured one from the Crystallography Open Database"}, "values": {"mean_charges_e": {"Yb": 2.25, "Te": 2.36, "O": -1.27}, "mean_basin_volumes_Å3": {"Yb": 11.8, "Te": 17.3, "O": 13.6}}, "ground_state": {"method": "r²SCAN", "program": "our DFT code", "energy_above_hull_meV_per_atom": 0, "magnetic_order": "ferromagnetic", "kind_of_order_is_decided_in_this_method": false}, "notes_on_the_results": {"notes": ["The remaining notes are on the crystal's structure and ground state.", "The magnetic order is undecided, since the lowest states are too close to rank with confidence.", "The ground state's band edges weren't searched for again with spin–orbit coupling, so its gap with that may be too wide."]}, "run_times": {"this_property": ["Our DFT code, r²SCAN single point with Bader charges, with its SCF unconverged (34 atoms, 108 k-points, spin-polarised): 9.1 min on 16 vCPUs (AMD EPYC).", "Our DFT code, r²SCAN single point with Bader charges (34 atoms, 108 k-points, spin-polarised): 11 min on 32 vCPUs (AMD EPYC).", "Together these used 8.5 vCPU-hours."]}}